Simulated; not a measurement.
{"formula": "GeOSe", "space_group": "P2_1/c", "property": "refractive index and optical absorption", "method": {"name": "r²SCAN+rVV10 by independent particles, moved to HSE06's gap, without excitons, local fields, phonons or spin–orbit coupling", "program": "dft", "known_error": "In our tests on 54 crystals with direct gaps over 1.2 eV, it missed the refractive index measured below the gap by 3% on average, while Abbe numbers were about a quarter too high, and absorption near the edge was often only half the measured."}, "notes": ["Local fields would lower the index and the absorption most for light polarised perpendicular to its layers. In our tests on four layered semiconductors, that index less the one within the layers was 0.2 to 0.6 too high, so a large birefringence may be half the real one, and a small one many times too small or of the wrong sign.", "The onsets share the error of HSE06's gap. In our tests on 150 semiconductors to which it gave 1 to 4 eV, HSE06 missed the measured gap by 0.3 eV on average, and was up to about 1 eV too narrow in ionic ones.", "The remaining notes are on the crystal's structure and ground state.", "The gap in r²SCAN+rVV10 is typically 20 to 30% too narrow, by our tests."], "caution": "The crystal's structure or ground state is in some doubt; see the notes after the results.", "structure": {"cell": {"a": 7.52, "b": 4.986, "c": 7.128, "beta": 102.85}, "sites": [["Ge", "4e", 0.139, 0.1841, 0.2831], ["O", "4e", 0.0664, 0.6471, 0.7185], ["Se", "4e", 0.3357, 0.1806, 0.5893]], "relaxed_in": "r²SCAN+rVV10", "starting_structure": "a calculated one from the Alexandria database"}, "values": {"refractive_index_at_long_wavelengths": 2.16, "electronic_permittivity": 4.67, "refractive_index_at_589_nm": 2.27, "refractive_index_at_589_nm_by_polarisation": {"along b": 1.95, "nearly perpendicular to the bc plane": 2.2, "at 3° from c": 2.59}, "birefringence_at_long_wavelengths": 0.533, "birefringence_at_589_nm": 0.64, "abbe_number": 14, "onset_of_direct_absorption_at_1_per_μm_eV": 3.3, "onset_above_band_gap_eV": 0.32, "onset_of_direct_absorption_at_10_per_μm_eV": 3.85, "direct_absorption_at_589_nm_per_μm": 0, "efficiency_of_an_ideal_solar_cell_0.5_μm_thick_by_direct_absorption_percent": 2.5}, "ground_state": {"method": "r²SCAN+rVV10", "program": "dft", "energy_above_hull_meV_per_atom": 104, "magnetic_order": "none"}, "notes_on_the_results": {"notes": ["Every transition is moved up by 0.67 eV, which makes the least direct gap 2.99 eV, as in HSE06. That is also its band gap, to within 0.02 eV.", "The transition across r²SCAN+rVV10's least direct gap, at Γ, is forbidden or nearly so: its Kane energy 2|p|²/m is under 0.01 eV. The first transition at that point whose mean Kane energy is 1 eV or more lies 0.30 eV higher.", "Direct absorption that is under 1 per μm, but can still matter in a thick piece, begins at the least direct gap of 2.99 eV.", "Some polarisation reaches 1 per μm at 3.15 eV, and at 3.60 eV all of them do, a spread of 0.44 eV. The first polarisation lies along c and the last perpendicular to the bc plane, 88° apart.", "Up to 10 eV, the mean ε₂, smoothed, has peaks of 5.4 at 4.9 eV, 5.1 at 6.9 eV, 5.3 at 7.9 eV and 5.5 at 9.1 eV.", "Sunlight (AM1.5G) offers 2.0 mA/cm² above the band gap of 2.98 eV, of which a film 500 nm thick on a mirror, with no reflection at its front, absorbs 1.0. With only the radiative loss of a perfect absorber with that gap, a film's efficiency would be 2.5%.", "The remaining notes are on the crystal's structure and ground state.", "The crystal's relaxation moved far from the starting structure."]}, "run_times": {"this_property": ["HSE06 single point with band energies (12 atoms, 50 k-points, bands at 8 k-points): 40 s on 16 vCPUs (AMD EPYC).", "r²SCAN+rVV10 single point with independent-particle optics, 2 runs (12 atoms, 60 k-points): 27 s (1 k-point for the optics, 21 empty bands) and 7.0 min (50 empty bands) on 4 vCPUs (AMD EPYC).", "Together these used 40 vCPU-minutes."]}}